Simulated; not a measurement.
{"formula": "C21H21ClO3Sn", "space_group": "R3", "property": "refractive index and optical absorption", "method": {"name": "r²SCAN+rVV10 by independent particles, moved to HSE06's gap, without excitons, local fields, phonons or spin–orbit coupling", "program": "dft", "known_error": "In our tests on three crystals of molecules or rare-gas atoms the refractive index was 6 to 9% too high, partly because their relaxed cells are denser than the measured ones."}, "notes": ["The onsets rest on HSE06's gap, which is too narrow in such crystals, and leave out excitons, which lower a real edge and so take back much of that error, or reverse it. In our two tests, that gap lay 0.3 and 0.4 eV above the measured edge of absorption.", "Coordinates of k are in the reciprocal axes of the conventional cell.", "The remaining notes are on the crystal's structure and ground state.", "In a crystal of molecules, the gap in r²SCAN+rVV10 was typically 35 to 45% narrower than by G₀W₀ in our tests."], "values": {"refractive_index_at_long_wavelengths": 1.77, "electronic_permittivity": 3.14, "refractive_index_at_589_nm": 1.82, "refractive_index_at_589_nm_by_polarisation": {"across c": 1.81, "along c": 1.83}, "birefringence_at_long_wavelengths": 0.02, "birefringence_at_589_nm": 0.02, "abbe_number": 23, "onset_of_direct_absorption_at_1_per_μm_eV": 4.45, "onset_above_band_gap_eV": 0.09, "onset_of_direct_absorption_at_10_per_μm_eV": 4.67, "direct_absorption_at_589_nm_per_μm": 0, "efficiency_of_an_ideal_solar_cell_0.5_μm_thick_by_direct_absorption_percent": 0.0}, "structure": {"cell": {"a": 15.83, "c": 6.53}, "sites": [["Sn", "3a", 0, 0, -0.0041], ["H", "9b", -0.0014, 0.636, 0.0837], ["H", "9b", 0.0098, 0.546, 0.9409], ["H", "9b", 0.0284, 0.1442, 0.3513], ["H", "9b", 0.0061, 0.7884, 0.3293], ["H", "9b", 0.0863, 0.4958, 0.5621], ["H", "9b", 0.0827, 0.3786, 0.1134], ["H", "9b", 0.178, 0.7163, 0.482], ["C", "9b", 0.0103, 0.4667, 0.522], ["C", "9b", 0.0452, 0.6045, 0.0538], ["C", "9b", 0.1271, 0.3969, 0.9759], ["C", "9b", 0.1496, 0.0596, 0.0772], ["C", "9b", 0.1723, 0.026, 0.2543], ["C", "9b", 0.1663, 0.8204, 0.6775], ["C", "9b", 0.203, 0.7598, 0.6206], ["O", "9b", 0.065, 0.5695, 0.2379], ["Cl", "3a", 0, 0, 0.6331]], "relaxed_in": "r²SCAN+rVV10", "starting_structure": "a measured one from the Crystallography Open Database"}, "ground_state": {"method": "r²SCAN+rVV10", "program": "dft", "energy_above_hull_meV_per_atom": 231, "magnetic_order": "none"}, "notes_on_the_results": {"notes": ["Every transition is moved up by 0.80 eV, which makes the least direct gap 4.39 eV, as in HSE06. The band gap in HSE06 is 4.36 eV, and without phonons nothing is absorbed between the two.", "The transition across r²SCAN+rVV10's least direct gap, at the zone-boundary point k = (0, 1, 0.5), is weak: its Kane energy 2|p|²/m is 0.19 eV, as a mean over polarisations (0.00 across c and 0.58 along c). The first transition at that point whose mean Kane energy is 1 eV or more lies 0.72 eV higher.", "Some polarisation reaches 1 per μm at 4.40 eV, and at 4.48 eV all of them do, a spread of 0.08 eV. By axis, it is first reached at 4.48 eV across c and 4.40 eV along c.", "Up to 11 eV, the mean ε₂, smoothed by 0.1 eV, has peaks of 2.9 at 5.1 eV, 6.9 at 5.7 eV, 2.9 at 6.6 eV and 1.3 at 8.0 eV.", "The remaining notes are on the crystal's structure and ground state.", "Its volume ends 6% smaller than in the measured structure from which it began. The calculation leaves out thermal and zero-point expansion."]}, "run_times": {"this_property": ["HSE06 single point with band energies (47 atoms, 3×3×3 k-mesh, bands at 4 k-points): 35 s on 16 vCPUs (AMD EPYC).", "r²SCAN+rVV10 single point with independent-particle optics (47 atoms, 54 k-points, 186 bands, k·p interpolation between the k-points): 41 s on 16 vCPUs (Intel Xeon).", "r²SCAN+rVV10 single point with independent-particle optics (47 atoms, 54 k-points, 1 k-point for the optics, 72 empty bands): 47 s on 16 vCPUs (Intel Xeon).", "Together these used 33 vCPU-minutes."]}}